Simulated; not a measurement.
{"formula": "PtIn4", "space_group": "P4/mmm", "property": "orbital make-up of the electronic states", "method": {"name": "r²SCAN, with Löwdin's projections of the states", "program": "our DFT code", "known_error": "In our tests on 61 crystals, our DFT code and VASP agreed within 0.05 eV on a centre and 1 point on a share nine times in ten, but another choice of orbitals often changes a share by 10 to 60% of itself, and typically moves a centre by 0.1 eV, or by 0.3 for an early metal's d and 0.7 for a metal's p."}, "notes": ["Our DFT code projects the states on free atoms' orbitals, made orthogonal by Löwdin's method, and our own script averages over energy, so counts and shares are approximate.", "A shell's centre is the mean energy of the middle 80% of its filled states, over all its element's atoms, and its marks are the means around their 10% and 90% points. Its count includes its share of the bonds, so a formally empty shell has one too.", "Energies are from the Fermi level, and states are counted down to −12 eV, or −17 for In 5s and In 5p. A shell may have gaps between its marks, so its centre is a mean and needn't be a level. Weight in a distant band can pull a mark far out, and the centre too.", "Densities of states are of both spins, and are converged to about 5%, except beside narrow peaks and in dips. Those at the Fermi level are averaged over about 0.1 eV, so beside a steep edge they take in its tail.", "The rest of the states lies in shells that aren't named, such as most elements' outer s, or in no orbital, as between the atoms. Most metals' empty p shells aren't projected on, so their neighbours' counts and shares take in part of that weight.", "These states are calculated without spin–orbit coupling, which would split In 5p and Pt 5d."], "caution": "The crystal's structure or ground state is in some doubt; see the notes after the results.", "structure": {"cell": {"a": 4.527, "c": 6.056}, "sites": [["Pt", "1a", 0, 0, 0], ["In", "4i", 0, 0.5, 0.2618]], "relaxed_in": "r²SCAN", "starting_structure": "a calculated one, made by putting other elements into a structure from the Materials Project or the Crystallography Open Database and relaxing it with the learned potential PET-OMat"}, "values": {"filled_shells": {"Pt 5d": {"electrons_per_atom": 9.0, "centre_eV": -3.67, "lower_mark_eV": -5.2, "upper_mark_eV": -2.2}, "In 5s": {"electrons_per_atom": 1.1, "centre_eV": -5.51, "lower_mark_eV": -8.5, "upper_mark_eV": -1.5}, "In 5p": {"electrons_per_atom": 1.9, "centre_eV": -3.26, "lower_mark_eV": -7.4, "upper_mark_eV": -0.4}}, "states_at_the_fermi_level_per_eV_per_atom": 0.43, "mean_states_per_eV_per_atom_in_ranges_from_the_fermi_level": {"−1.5 to 0 eV": 0.44, "−0.3 to 0 eV": 0.5, "0 to 0.3 eV": 0.41, "0 to 1.5 eV": 0.37}, "shares_at_the_fermi_level_percent": {"In 5p": 73, "In 5s": 12, "Pt 5d": 11, "the rest": 4}, "states_at_the_fermi_level_per_eV_per_atom_of_its_element": {"Pt 5d": 0.24, "In 5s": 0.063, "In 5p": 0.39}}, "ground_state": {"method": "r²SCAN", "program": "our DFT code", "energy_above_hull_meV_per_atom": 44, "magnetic_order": "none"}, "notes_on_the_results": {"notes": ["Within 1.5 eV of the Fermi level the density of states, per eV and atom and averaged over about 0.1 eV, is highest (0.55) at −0.30 eV. Within 1.5 eV of the Fermi level it is lowest (0.33) at +0.95 eV.", "The remaining notes are on the crystal's structure and ground state.", "The crystal's relaxation began in space group P4/nbm with 10 atoms in the primitive cell, and ended within 0.03 Å of the higher symmetry of space group P4/mmm.", "The crystal lies 44 meV per atom above another structure of this formula, one from our own calculations in space group R-3m."]}, "run_times": {"this_property": ["Our DFT code, r²SCAN single point with density of states (5 atoms, 384 k-points, 2,475-point k-mesh for the density of states): 30 s on 4 vCPUs (AMD EPYC)."]}}